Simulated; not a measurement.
{"formula": "Mg2Hf3Zn2", "space_group": "Cmmm", "property": "electric field gradients and quadrupole couplings", "method": {"name": "r²SCAN", "program": "dft", "known_error": "In our tests on 74 crystals, 83 quadrupole couplings of various elements lay typically 10% from the measured ones, and within 25% four times in five, though small ones can be far off."}, "notes": ["The gradients are for atoms at rest. Vzz is the tensor's principal value of largest size. A coupling is the size of eQVzz/h, for the isotope's tabulated quadrupole moment Q (Stone, IAEA, INDC(NDS)-0833, 2021). A site's number counts its element's sites in the structure's order.", "Spin–orbit coupling is left out, which can move the gradients at and beside Hf. In our tests it moved some heavy elements' by next to nothing, and Bi's in Bi₂Se₃ by over half."], "caution": "Some of these results are doubtful; see the notes after them.", "structure": {"cell": {"a": 3.099, "b": 29.315, "c": 3.111}, "sites": [["Mg", "4i", 0, 0.2029, 0], ["Hf", "2c", 0.5, 0, 0.5], ["Hf", "4i", 0, 0.0767, 0], ["Zn", "4j", 0, 0.3577, 0.5]], "relaxed_in": "r²SCAN", "starting_structure": "a calculated one from the Alexandria database"}, "values": {"sites": {"Mg": {"Vzz_1e21_V_per_m2": -0.42, "asymmetry": 0.11, "isotope": "25Mg", "quadrupole_coupling_size_MHz": 2.0, "highest_NQR_line_MHz": 0.598}, "Hf1": {"Vzz_1e21_V_per_m2": -14.2, "asymmetry": 0.04, "isotope": "177Hf", "quadrupole_coupling_size_MHz": 1155, "highest_NQR_line_MHz": 247}, "Hf2": {"Vzz_1e21_V_per_m2": 5.72, "asymmetry": 0.23, "isotope": "177Hf", "quadrupole_coupling_size_MHz": 466, "highest_NQR_line_MHz": 99.4}, "Zn": {"Vzz_1e21_V_per_m2": -1.51, "asymmetry": 0.18, "Vzz_axis": "along b", "isotope": "67Zn", "quadrupole_coupling_size_MHz": 4.45, "highest_NQR_line_MHz": 1.33}}}, "ground_state": {"method": "r²SCAN", "program": "dft", "energy_above_hull_meV_per_atom": 104, "magnetic_order": "none"}, "notes_on_the_results": {"notes": ["At Mg, Hf1 and Hf2, a coarser mesh of k-points may change the gradient by up to a quarter, or by 0.04 × 10²¹ V/m² where it is small."]}, "run_times": {"this_property": ["r²SCAN single point with electric field gradients, 2 runs (7 atoms): 23 s (2,520 k-points) and 37 s (3,780 k-points) on 16 vCPUs (AMD EPYC)."]}}